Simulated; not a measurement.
{"material": "amorphous B₆₀C₁₇N₁₅H₈ at 2.468 g/cm³", "nominal_atomic_percent": {"B": 60.0, "C": 17.0, "H": 8.0, "N": 15.0}, "how_its_cells_were_made": "Learned potentials (NEPs) cooled 6 melts of about 106 atoms (starting temperature 3700 to 4000 K) at 8.4 to 130 K/ps, at the stated density. Of several coolings of each, the amorphous one of lowest energy was annealed by the learned potential PET-MAD. The amorphous ones were 6 from NEP89. VASP, in r²SCAN+rVV10 without spin, then relaxed each glass's atoms at 0 K. Springs hindered gas molecules from forming while it was hot. The density is an input. So fast a quench leaves far more dangling bonds than a real film has, and the composition may really crystallise or unmix.", "cells": 6, "density": {"method": "It's an input.", "g_per_cm3": 2.47}, "pressure": {"method": "The static pressure at that density, in r²SCAN+rVV10 by our DFT code.", "known_error": "It was within 1.5 GPa of VASP's in 19 films. It depends on the quench, and isn't a prediction of a deposited film's stress.", "gpa": 3.7}, "thermal_conductivity": {"method": "Calculated by the harmonic theory of Allen and Feldman, in r²SCAN+rVV10 without spin, by our plane-wave PAW DFT code. That relaxed each cell's atoms again at its volume, to 0.003 eV/Å, and found its force constants by perturbation theory, at 500 eV and the k-point (¼, ¼, ¼). They were interpolated to 4×4×4 wavevectors, with the long-ranged forces of the Born charges. Those forces are left out in cells 1, 2 and 3, and the levels there are smeared by 0.05 eV. A mode's diffusivity sums its couplings to the others by the heat flux, and we gave that sum's delta function a Gaussian's standard deviation of 2.2 to 2.3 meV, which is four spacings of the lower half of the modes. The modes have Bose–Einstein statistics, and the structure is frozen at every temperature. Anharmonicity, the long free paths of sound waves, any electrons' heat and a film's interfaces are left out.", "known_error": "It failed its check, and can read far too low. For 17 films of silicon nitride, silicon and carbon at room temperature, it gave a median 0.7 of the measured value, and 0.4 to 1.0 for eight in ten. It told them apart no better than one constant does. Hydrogenated silicon came out at a third of the measured value, and a bulk diamond-like carbon at under a tenth. Three carbon films read 0.8 to 1.5 at room temperature, and 0.4 to 0.9 at 100 K.", "numerical_tests": "In tests on ten networks' cells, more k-points moved the value at 300 K by 1% or less, and the Born charges' forces by up to 3%. Twice the atoms raised silicon's by 11%. VASP's force constants, with our own sum, agreed within about 1% in one cell.", "cautions": ["Some of these results are doubtful; see the notes after them."], "at_300_k_w_per_m_k": 1.71, "its_standard_error_over_the_cells": 0.02, "by_cell_at_300_k_w_per_m_k": {"1": 1.72, "2": 1.75, "3": 1.76, "4": 1.68, "5": 1.72, "6": 1.65}, "thermal_diffusivity_at_300_k_mm2_per_s": 0.708, "by_temperature_w_per_m_k": {"100 K": 0.461, "150 K": 0.832, "200 K": 1.18, "250 K": 1.47, "300 K": 1.71, "400 K": 2.05, "500 K": 2.27, "600 K": 2.41}, "notes_on_the_results": {"cautions": ["In cells 1, 2, 3 and 5, halving or doubling the Gaussian changes the value at 300 K by 10 to 11%.", "In every cell, halving or doubling the Gaussian changes the value at 100 K by 24 to 33%.", "Cell 2: Its response to a field was very uneven, or off by over 10% by the program's estimate, so it was run again without the field.", "Cell 3: Its response to a field was very uneven, or off by over 10% by the program's estimate, so it was run again without the field."]}}, "minimum_thermal_conductivity": {"method": "Cahill and Pohl's formula, for comparison, with the speeds of sound from Voigt's averages of VASP's r²SCAN+rVV10 elastic constants. For those a learned potential proposed how the ions follow a strain.", "known_error": "For 17 films, the value at 300 K was a median 0.75 of the measured one, and 0.55 to 1.5 for eight in ten. It told them apart no better than one constant does.", "longitudinal_and_transverse_speeds_km_per_s": [12.6, 7.48], "at_300_k_w_per_m_k": 1.9, "at_high_temperature_w_per_m_k": 4.1}, "thermodynamics": {"method": "Our harmonic sums over the same r²SCAN+rVV10 modes of our DFT code, at constant volume.", "known_error": "They weren't checked against measurements. They leave out anharmonicity, expansion, the glass transition and the configurational entropy.", "heat_capacity_j_per_g_k": {"100 K": 0.14, "150 K": 0.334, "200 K": 0.557, "250 K": 0.778, "300 K": 0.981, "400 K": 1.31, "500 K": 1.55, "600 K": 1.72}, "vibrational_entropy_at_300_k_j_per_k_and_mole_of_atoms": 6.19, "zero_point_energy_mev_per_atom": 148.0}, "vibrations": {"method": "Our sums over the same harmonic r²SCAN+rVV10 modes and Allen–Feldman diffusivities of our DFT code, with the cells pooled. A participation ratio is 1 where all atoms share a mode's energy equally.", "known_error": "They weren't checked against measurements. In four cells of various glasses, VASP's wavenumbers agreed within about 5 cm⁻¹ (root mean square). So small a cell describes the lowest band poorly, and overstates a localised mode's participation ratio.", "columns": ["per cent of the modes", "their mean diffusivity in mm²/s", "per cent of the conductivity at 300 K", "their mean participation ratio at Γ", "per cent of the infrared intensity at Γ, by the Born charges of cells 4, 5 and 6"], "by_wavenumber_per_cm": {"0 to 200": [2.5, 2.362, 18.7, 0.35, 0.6], "200 to 400": [13.4, 0.876, 32.8, 0.43, 4.5], "400 to 600": [20.7, 0.642, 28.3, 0.47, 6.2], "600 to 800": [19.6, 0.491, 14.1, 0.45, 9.4], "800 to 1000": [16.4, 0.313, 4.6, 0.36, 14.6], "1000 to 1200": [15.4, 0.161, 1.3, 0.25, 22.0], "1200 to 1400": [8.2, 0.098, 0.2, 0.13, 33.5], "1400 to 1600": [1.1, 0.036, 0.0, 0.04, 5.1], "1600 to 1800": [0.1, 0.005, 0.0, 0.02, 0.8], "1800 to 2000": [0.1, 0.0, 0.0, 0.01, 0.0], "2000 to 2200": [0.2, 0.0, 0.0, 0.01, 0.1], "2200 to 2400": [0.2, 0.001, 0.0, 0.01, 0.8], "2400 to 2600": [0.5, 0.0, 0.0, 0.01, 0.7], "2600 to 2800": [0.1, 0.0, 0.0, 0.01, 0.2], "2800 to 3000": [0.4, 0.0, 0.0, 0.01, 0.5], "3000 to 3200": [0.7, 0.0, 0.0, 0.01, 0.6], "3200 to 3400": [0.2, 0.0, 0.0, 0.01, 0.1], "3400 to 3600": [0.3, 0.0, 0.0, 0.01, 0.4]}}, "dielectric_response": {"method": "Perturbation theory in r²SCAN+rVV10 by our DFT code, on a shifted 2×2×2 mesh, with the ions' part from the harmonic modes at Γ. One soft mode can dominate that part in a cell, so these are medians over cells 4, 5 and 6.", "known_error": "These weren't checked against measurements, and defect levels in a quenched cell's gap can inflate them. In 16 cells the electronic constant was a median 7% above that of a method in VASP, and the static one 11%.", "electronic_dielectric_constant": 8.98, "static_dielectric_constant": 13.0, "mean_born_charges_e": {"B": 1.11, "C": -1.77, "H": -0.07, "N": -2.37}}, "run_times": ["r²SCAN+rVV10 relaxation, perturbation theory and Allen–Feldman sums in our DFT code, 3 runs (106 atoms): 302 to 342 s each on 16 vCPUs (AMD EPYC).", "r²SCAN+rVV10 relaxation, perturbation theory with a field and Allen–Feldman sums in our DFT code, 5 runs (106 to 108 atoms): 368 to 468 s each on 16 vCPUs (AMD EPYC)."]}